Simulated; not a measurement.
{"formula": "CaPb2As2O6", "space_group": "C2/m", "property": "band gap", "method": {"name": "HSE06, without phonons or spin–orbit coupling, but for the values that name the coupling", "program": "dft", "known_error": "In our tests on 56 compounds of Tl, Pb or Bi, HSE06 without spin–orbit coupling missed the measured gap by 0.5 eV on average, and was usually too wide."}, "notes": ["HSE06's band edges were sought on its k-mesh, at points where the ground state's bands lie at or near their edges, and where its own levels pointed to a narrower gap. So a place that symmetry doesn't fix is usually taken from those bands, and is only rough.", "The change that spin–orbit coupling makes to the gap is from HSE06 made self-consistent with it.", "In our tests on 16 gaps under 4 eV, HSE06 with the coupling was 0.2 eV narrower than measured on average, and it can be 1 eV narrower in an ionic crystal.", "Coordinates of k are in the reciprocal axes of the conventional cell."], "structure": {"cell": {"a": 10.545, "b": 5.602, "c": 7.822, "beta": 129.24}, "sites": [["Ca", "2a", 0, 0, 0], ["Pb", "4i", 0.3997, 0, 0.5924], ["As", "4i", 0.2646, 0, 0.8667], ["O", "4i", 0.0646, 0, 0.7612], ["O", "8j", 0.2124, 0.2662, 0.2707]], "relaxed_in": "r²SCAN", "starting_structure": "a calculated one from the Alexandria database"}, "values": {"band_gap_eV": 2.86, "gap_type": "indirect", "valence_top_at": "zone-boundary point k = (1, 0, −0.5)", "conduction_bottom_at": "near k = (0.74, 0, −0.35)", "least_direct_gap_eV": 2.9, "least_direct_gap_at": "near k = (0.78, 0, −0.36)", "band_gap_with_spin_orbit_eV": 2.57, "least_direct_gap_with_spin_orbit_eV": 2.61}, "ground_state": {"method": "r²SCAN", "program": "dft", "energy_above_hull_meV_per_atom": 30, "band_gap_eV": 2.36, "band_gap_with_spin_orbit_eV": 2.07, "magnetic_order": "none"}, "notes_on_the_results": {"notes": ["At their nearest, the two edges' k-points lie 0.16 Å⁻¹ apart."]}, "run_times": {"this_property": ["HSE06 single point with band energies, 2 runs (11 atoms): 5 s (3×3×3 k-mesh, bands at 3 k-points) and 29 s (48 k-points, bands at 5 k-points) on 16 vCPUs (AMD EPYC).", "HSE06+SOC single point with band energies (11 atoms, 3×3×3 k-mesh, bands at 3 k-points): 95 s on 16 vCPUs (Intel Xeon).", "Together these used 34 vCPU-minutes."]}}